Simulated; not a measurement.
{"formula": "Pd2Ga", "space_group": "Pnma", "property": "relaxed structure and ground state", "method": {"name": "r²SCANh", "program": "dft", "in_general": "The crystal is relaxed with density functional theory in a plane-wave PAW code, using r²SCANh, a hybrid of r²SCAN with a tenth of exact exchange, with spin. DFT starts from a learned potential's guess (PET-MAD or PET-OMat) where that lies near the starting structure, and from the starting structure too where the guess goes far. A few collinear magnetic orders are tried wherever a moment survives, and the relaxation keeps the starting symmetry unless such an order lowers it. All this is at 0 K, for perfectly ordered crystals, without zero-point energy, spin–orbit coupling, a Hubbard U or long-range dispersion forces. Here r²SCAN relaxes each crystal first and searches its magnetic orders. r²SCANh then relaxes it again on a coarser k-mesh, and its energy is corrected to the usual mesh by the change that r²SCAN shows between the two. That leaves an error of about 2 meV per atom in an insulator, and up to 20 in a metal. Where both functionals give a crystal no moments and a gap of over 0.15 eV, and r²SCAN shows that the coarser mesh displaces its structure, that is corrected in the same way."}, "notes": ["r²SCANh began from r²SCAN's result, and ran on a coarser k-mesh. Its energy is corrected to the usual mesh by the change that r²SCAN shows between the two, which in a metal leaves it uncertain by 5 to 20 meV per atom."], "values": {"volume_Å3_per_atom": 14.53, "density_g_per_cm3": 10.77, "formation_energy_eV_per_atom": -0.712, "band_gap_eV": 0.0, "magnetic_order": "none"}, "structure": {"cell": {"a": 5.561, "b": 4.046, "c": 7.749}, "sites": [["Pd", "4c", 0.0414, 0.25, 0.2052], ["Pd", "4c", 0.1626, 0.25, 0.5661], ["Ga", "4c", 0.2084, 0.25, 0.8912]], "relaxed_in": "r²SCANh", "starting_structure": "a measured one from the Crystallography Open Database", "before_relaxation": {"space_group": "Pnma", "cell": {"a": 5.483, "b": 4.056, "c": 7.786}, "sites": [["Pd", "4c", 0.0429, 0.25, 0.2106], ["Pd", "4c", 0.1651, 0.25, 0.5666], ["Ga", "4c", 0.2016, 0.25, 0.8932]]}}, "measured": ["Measured at 295 K: a = 5.483 Å, b = 4.056 Å and c = 7.786 Å (Kovnir et al., Zeitschrift für Kristallographie - New Crystal Structures 223, 7, 2008; COD 8102983). The relaxed volume is 0.7% larger. In the measured cell, the relaxed fractional coordinates put every atom within 0.05 Å of its measured place."], "notes_on_the_results": {"notes": ["Relaxed Pd₂Ga: space group Pnma, 12 atoms in the primitive cell, 14.53 Å³ per atom, 10.77 g/cm³", "Neighbours: Pd1 has 5 Ga (2 at 2.57, 1 at 2.60 and 2 at 2.85 Å) and 8 Pd at 2.82 to 2.98 Å. Pd2 has 5 Ga (4 at 2.53 to 2.55 and 1 at 3.05 Å) and 8 Pd at 2.82 to 2.98 Å. Ga has 10 Pd at 2.53 to 3.05 Å. The shortest Ga–Ga distance is 3.51 Å.", "Formation energy: −0.712 eV per atom, from fcc Pd (space group Fm-3m, ferromagnetic in the lowest state that our search found in r²SCANh, unlike the real metal) and α-Ga (space group Cmce).", "Magnetism: no moments. No lower state with moments came from a search in r²SCAN, or from a start with high spins in r²SCANh.", "r²SCAN had relaxed the crystal to 14.60 Å³ per atom.", "Band gap (r²SCANh): none, so it is a metal."]}, "run_times": {"this_calculation": ["r²SCAN single point, 7 runs (12 atoms): from 5 s (90 k-points) to 19 s (490 k-points) on 4 vCPUs (AMD EPYC), summing to 86 s.", "r²SCAN relaxation, 2 runs (12 atoms, 5 steps): 16 s (210 k-points) and 22 s (490 k-points) on 16 vCPUs (Intel Xeon).", "r²SCANh single point, 3 runs (12 atoms, 90 k-points): from 61 s to 2.2 min (spin-polarised) on 16 vCPUs (AMD EPYC), summing to 5.3 min.", "r²SCANh relaxation (12 atoms, 90 k-points, 5 steps): 5.2 min on 16 vCPUs (AMD EPYC).", "Together these used 3.1 vCPU-hours."]}}